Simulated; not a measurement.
{"formula": "Mg5Ag6Sn", "space_group": "Cmmm", "property": "Mössbauer parameters", "of": {"nucleus": "119Sn"}, "method": {"name": "r²SCAN", "program": "dft", "known_error": "In our tests its isomer shifts missed 27 measured ones by 0.12 mm/s on average, and its splittings were typically a quarter off, and too large for tin(II)."}, "notes": ["The parameters are for atoms at rest. Velocities are for the γ ray of 23.87 keV. The splitting has the sign of eQVzz, for the excited level's tabulated quadrupole moment Q of −132 mb (Stone, IAEA, INDC(NDS)-0833, 2021).", "The isomer shift is against CaSnO₃ or SnO₂, from the density at the nucleus by a straight line that is fitted to the measured shifts of 27 sites. How well it ranks similar crystals hasn't been tested.", "Spin–orbit coupling is left out, which can move the gradients at and beside Sn. In our tests it moved some heavy elements' by next to nothing, and Bi's in Bi₂Se₃ by over half."], "values": {"sites": {"Sn": {"isomer_shift_mm_per_s": 1.9, "quadrupole_splitting_mm_per_s": -0.16, "Vzz_1e21_V_per_m2": 1.85, "asymmetry": 0.69, "Vzz_axis": "along c"}}}, "structure": {"cell": {"a": 4.638, "b": 13.946, "c": 6.831}, "sites": [["Mg", "2a", 0, 0, 0], ["Mg", "4i", 0, 0.3313, 0], ["Mg", "4j", 0, 0.3355, 0.5], ["Ag", "4l", 0, 0.5, 0.2305], ["Ag", "8n", 0, 0.171, 0.2469], ["Sn", "2d", 0, 0, 0.5]], "relaxed_in": "r²SCAN", "starting_structure": "a calculated one from the Alexandria database"}, "ground_state": {"method": "r²SCAN", "program": "dft", "energy_above_hull_meV_per_atom": 16, "magnetic_order": "none"}, "notes_on_the_results": {"notes": ["By Löwdin's projections, Sn's valence shell holds 1.70 s and 3.82 p electrons, of which the p orbital along the axis of Vzz holds 1.24 electrons, and the two across it 1.29 each on average. These counts move charge from anions to cations, so they compare only between sites with like neighbours, and to about 0.03 electron. In our tests an imbalance of under 0.2 electron followed the gradient poorly. In a few test crystals an s electron was worth about +3.6 mm/s of shift, and a p electron −0.4."]}, "run_times": {"this_property": ["r²SCAN single point with electric field gradients, 2 runs (12 atoms): 11 s (432 k-points) and 17 s (900 k-points) on 16 vCPUs (AMD EPYC).", "r²SCAN single point (12 atoms, 432 k-points): 17 s on 16 vCPUs (AMD EPYC).", "Together these used 12 vCPU-minutes."]}}